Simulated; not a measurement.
{"formula": "DyPSe4", "space_group": "P-1", "property": "refractive index and optical absorption", "method": {"name": "r²SCAN+rVV10 by independent particles, moved to HSE06's gap, without excitons, local fields, phonons or spin–orbit coupling", "program": "our DFT code", "known_error": "We have no test with 4f electrons held in the core, and in our tests on 54 other crystals with direct gaps over 1.2 eV, it missed the refractive index measured below the gap by 3% on average."}, "notes": ["Local fields would lower the index and the absorption most for light polarised perpendicular to its layers. In our tests on four layered semiconductors, that index less the one within the layers was 0.2 to 0.6 too high, so a large birefringence may be half the real one, and a small one many times too small or of the wrong sign. The 4f electrons of Dy are held in the core, so every transition from or to them is missing, and the real crystal can absorb light below these onsets.", "The onsets share the error of HSE06's gap. In our tests on six semiconductors with 4f electrons in the core, HSE06's gap was narrower than the measured one, mostly an edge of absorption, by 0.35 eV on average and by up to 0.6.", "Coordinates of k are in the reciprocal axes of the conventional cell.", "The remaining notes are on the crystal's structure and ground state.", "Dy is calculated as trivalent, with its 4f electrons held in the core, so their moment and levels are left out. Its PAW file is pslibrary's, regenerated with an added f projector that was set by agreement with VASP.", "The gap in r²SCAN+rVV10 is typically 20 to 30% too narrow, by our tests."], "caution": "Some of these results are doubtful; see the notes after them.", "structure": {"cell": {"a": 6.651, "b": 6.847, "c": 7.139, "alpha": 85.66, "beta": 87.85, "gamma": 83.25}, "sites": [["Dy", "2i", 0.2068, 0.2066, 0.0643], ["P", "2i", 0.305, 0.7627, 0.7971], ["Se", "2i", 0.085, 0.0284, 0.7354], ["Se", "2i", 0.1117, 0.525, 0.7601], ["Se", "2i", 0.386, 0.7694, 0.0968], ["Se", "2i", 0.4277, 0.2577, 0.3855]], "relaxed_in": "r²SCAN+rVV10", "starting_structure": "a calculated one from the Open Quantum Materials Database"}, "values": {"refractive_index_at_long_wavelengths": 2.54, "electronic_permittivity": 6.46, "refractive_index_at_589_nm": 2.77, "refractive_index_at_589_nm_by_polarisation": {"at 20° from c": 2.64, "at 15° from b": 2.77, "nearly perpendicular to the bc plane": 2.9}, "birefringence_at_long_wavelengths": 0.208, "birefringence_at_589_nm": 0.261, "abbe_number": null, "onset_of_direct_absorption_at_1_per_μm_eV": 2.41, "onset_above_band_gap_eV": 0.44, "onset_of_direct_absorption_at_10_per_μm_eV": 3.12, "direct_absorption_at_589_nm_per_μm": 0.6, "efficiency_of_an_ideal_solar_cell_0.5_μm_thick_by_direct_absorption_percent": 14.9}, "ground_state": {"method": "r²SCAN+rVV10", "program": "our DFT code", "energy_above_hull_meV_per_atom": 0, "magnetic_order_without_4f_moments": "none"}, "notes_on_the_results": {"notes": ["Every transition is moved up by 0.54 eV, which makes the least direct gap 2.04 eV, as in HSE06. The band gap in HSE06 is 1.97 eV, and without phonons nothing is absorbed between the two.", "The transition across r²SCAN+rVV10's least direct gap, at a point near k = (0.1, 0.01, 0.39), is weak: its Kane energy 2|p|²/m is 0.12 eV, as a mean over polarisations. The first transition at that point whose mean Kane energy is 1 eV or more lies 2.25 eV higher.", "Direct absorption that is under 1 per μm, but can still matter in a thick piece, begins at the least direct gap of 2.04 eV.", "Some polarisation reaches 1 per μm at 2.06 eV, and at 2.60 eV all of them do, a spread of 0.53 eV. The first polarisation lies at 48° from b and the last at 34° from c, 89° apart. In between, the strongest absorption falls back to 1.8 per μm, at 2.30 eV.", "Up to 9 eV, the mean ε₂, smoothed by 0.1 eV, has peaks of 8.2 at 4.7 eV and 9.5 at 6.8 eV.", "Light of 589 nm lies above the direct gap, so the index there is the real part of a complex one, which we haven't tested and which can change fast with the wavelength. The mean index rises by 0.2122 from 656 to 486 nm, for an Abbe number of 8.3, which doesn't count, since the crystal absorbs at or near those wavelengths.", "Sunlight (AM1.5G) offers 15.2 mA/cm² above the band gap of 1.97 eV, of which a film 500 nm thick on a mirror, with no reflection at its front, absorbs 9.7 by direct transitions. With only the radiative loss of a perfect absorber with that gap, a film's efficiency would be 14.9%."]}, "run_times": {"this_property": ["Our DFT code, HSE06 single point with band energies (12 atoms, 48 k-points, bands at 8 k-points): 4.1 min on 32 vCPUs (Intel Xeon).", "Our DFT code, r²SCAN+rVV10 single point with independent-particle optics (12 atoms, 60 k-points, 148 bands, k·p interpolation between the k-points): 53 s on 16 vCPUs (Intel Xeon).", "Our DFT code, r²SCAN+rVV10 single point with independent-particle optics (12 atoms, 60 k-points, 1 k-point for the optics, 32 empty bands): 21 s on 16 vCPUs (Intel Xeon).", "Together these used 2.5 vCPU-hours."]}}